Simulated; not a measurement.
{"formula": "Tl2MgGeSe4", "space_group": "I-42m", "property": "band gap", "method": {"name": "HSE06, without phonons or spin–orbit coupling, but for the values that name the coupling", "program": "dft", "known_error": "In our tests on 56 compounds of Tl, Pb or Bi, HSE06 without spin–orbit coupling missed the measured gap by 0.5 eV on average, and was usually too wide."}, "notes": ["The change that spin–orbit coupling makes to the gap is from HSE06 made self-consistent with it.", "In our tests on 16 gaps under 4 eV, HSE06 with the coupling was 0.2 eV narrower than measured on average, and it can be 1 eV narrower in an ionic crystal.", "Coordinates of k are in the reciprocal axes of the conventional cell."], "values": {"band_gap_eV": 1.03, "gap_type": "direct", "valence_top_at": "zone-boundary point k = (1, 0, 0)", "conduction_bottom_at": "zone-boundary point k = (1, 0, 0)", "least_direct_gap_eV": 1.03, "band_gap_with_spin_orbit_eV": 0.82, "least_direct_gap_with_spin_orbit_eV": 0.82}, "structure": {"cell": {"a": 8.029, "c": 6.583}, "sites": [["Tl", "4c", 0, 0.5, 0], ["Mg", "2a", 0, 0, 0], ["Ge", "2b", 0, 0, 0.5], ["Se", "8i", 0.1642, 0.1642, 0.2754]], "relaxed_in": "r²SCAN+rVV10", "starting_structure": "a calculated one, made by putting other elements into a structure from the Materials Project or the Crystallography Open Database and relaxing it with the learned potential PET-OMat"}, "ground_state": {"method": "r²SCAN+rVV10", "program": "dft", "energy_above_hull_meV_per_atom": 0, "band_gap_eV": 0.84, "band_gap_with_spin_orbit_eV": 0.63, "magnetic_order": "none"}, "run_times": {"this_property": ["HSE06 single point with band energies, 2 runs (8 atoms, bands at 1 k-point): 12 s (3×3×3 k-mesh) and 13 s (4×4×4 k-mesh) on 16 vCPUs (AMD EPYC).", "HSE06+SOC single point with band energies (8 atoms, 3×3×3 k-mesh, bands at 1 k-point): 63 s on 16 vCPUs (AMD EPYC).", "Together these used 23 vCPU-minutes."]}}